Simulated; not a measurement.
{"formula": "Ba3Si3ON5Cl", "space_group": "Cc", "property": "orbital make-up of the electronic states", "method": {"name": "r²SCAN, with Löwdin's projections of the states", "program": "our DFT code", "known_error": "In our tests on 61 crystals, our DFT code and VASP agreed within 0.05 eV on a centre and 1 point on a share nine times in ten, but another choice of orbitals often changes a share by 10 to 60% of itself, and typically moves a centre by 0.1 eV, or by 0.3 for an early metal's d and 0.7 for a metal's p."}, "notes": ["Our DFT code projects the states on free atoms' orbitals, made orthogonal by Löwdin's method, and our own script averages over energy, so counts and shares are approximate.", "A shell's centre is the mean energy of the middle 80% of its filled states, over all its element's atoms, and its marks are the means around their 10% and 90% points. Its count includes its share of the bonds, so a formally empty shell has one too.", "What a shell has below the lowest energy that is counted, as in the 2s bands of N, O and F, is left out, so its count can be short.", "Energies are from the valence-band top, and states are counted down to −12 eV, or −17 for Ba 5p. A shell may have gaps between its marks, so its centre is a mean and needn't be a level. Weight in a distant band can pull a mark far out, and the centre too.", "The shares of the highest filled and the lowest empty state are means over any states that are degenerate with them. Those within 0.3 eV can differ, since a flatter band nearby can outweigh that state.", "The empty d shell of Ba is projected on for the shares, and not for the counts.", "The d shell of Ba is wide enough to take in part of the neighbours' states, so its weight in the filled states can be too high.", "These states are calculated without spin–orbit coupling, which would split Ba 5p.", "The remaining notes are on the crystal's structure and ground state.", "The gap in r²SCAN is typically 20 to 30% too narrow, by our tests."], "caution": "Some of these results are doubtful; see the notes after them.", "structure": {"cell": {"a": 9.458, "b": 16.748, "c": 5.482, "beta": 91.95}, "sites": [["Ba", "4a", 0, 0.0762, 0], ["Ba", "4a", 0.0546, 0.4011, 0.4822], ["Ba", "4a", 0.3195, 0.1884, 0.4921], ["Si", "4a", 0.1515, 0.2661, -0.0006], ["Si", "4a", 0.2581, 0.4385, 0.9899], ["Si", "4a", 0.4637, 0.2976, 0.9837], ["O", "4a", 0.0691, 0.2238, 0.7417], ["N", "4a", 0.0645, 0.2256, 0.2394], ["N", "4a", 0.1244, 0.3667, 0.9763], ["N", "4a", 0.2407, 0.4983, 0.2425], ["N", "4a", 0.3227, 0.2342, 0.9975], ["N", "4a", 0.4266, 0.3968, 0.9982], ["Cl", "4a", 0.2787, 0.0333, 0.7395]], "relaxed_in": "r²SCAN", "starting_structure": "a calculated one from the Alexandria database"}, "values": {"filled_shells": {"Ba 5p": {"electrons_per_atom": 5.9, "centre_eV": -12.6, "lower_mark_eV": -13.3, "upper_mark_eV": -11.7}, "Si 3p": {"electrons_per_atom": 1.1, "centre_eV": -5.05, "lower_mark_eV": -7.8, "upper_mark_eV": -2.2}, "O 2p": {"electrons_per_atom": 5.2, "centre_eV": -5.22, "lower_mark_eV": -9.0, "upper_mark_eV": -2.9}, "N 2p": {"electrons_per_atom": 4.6, "centre_eV": -2.79, "lower_mark_eV": -6.4, "upper_mark_eV": -1.0}, "Cl 3p": {"electrons_per_atom": 5.7, "centre_eV": -3.93, "lower_mark_eV": -5.0, "upper_mark_eV": -2.3}}, "shares_within_0.3_eV_of_the_valence_band_top_percent": {"N 2p": 88, "Ba 5d": 7, "O 2p": 1, "Si 3p": 1, "the rest": 3}, "shares_within_0.3_eV_of_the_conduction_band_bottom_percent": {"Ba 5d": 50, "N 2p": 4, "Si 3p": 2, "Cl 3p": 2, "the rest": 42}, "shares_of_the_highest_filled_state_percent": {"N 2p": 90, "Ba 5d": 6, "O 2p": 2, "the rest": 2}, "shares_of_the_lowest_empty_state_percent": {"Ba 5d": 41, "N 2p": 3, "Si 3p": 2, "the rest": 53}}, "ground_state": {"method": "r²SCAN", "program": "our DFT code", "energy_above_hull_meV_per_atom": 35, "magnetic_order": "none"}, "notes_on_the_results": {"notes": ["The highest energy at which Ba 5p holds most of the states is −12.02 eV, and the next band begins 1.90 eV above that.", "The rest of the states lies in shells that aren't named, such as most elements' outer s, or in no orbital, as between the atoms. At the conduction-band bottom it is so large that the named shells are a poor description. Most metals' empty p shells aren't projected on, so their neighbours' counts and shares take in part of that weight."]}, "run_times": {"this_property": ["Our DFT code, r²SCAN single point with density of states, 2 runs (26 atoms, 45 k-points, 490-point k-mesh for the density of states): 2.7 to 3.9 min each on 16 vCPUs (Intel Xeon).", "Of these, the runs added for the analysis of the shells (methods run: r²SCAN) used 43 vCPU-minutes.", "Of these, the runs added for the analysis of the band edges (methods run: r²SCAN) used 62 vCPU-minutes.", "A calculation may also rest on runs that weren't added for it."]}}